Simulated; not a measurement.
{"formula": "Ba2Ag2TeSF2", "space_group": "P4mm", "property": "Bader charges", "method": {"name": "r²SCAN, with Bader's analysis of the density", "program": "our DFT code", "known_error": "In our tests on over 100 crystals, our DFT code's and VASP's mean charges of an element differed by 0.01 e in the median, and by about 0.3 e at most, in perchlorates, where our DFT code's match a calculation with all the electrons."}, "notes": ["A Bader charge is not an oxidation state: in a salt it's usually smaller, and in an alloy it also counts how the atoms share the space.", "Our own script averages the atoms' charges, and gives any maximum of the density on a bond between two like atoms of a non-metal or metalloid to those atoms.", "The values leave out spin–orbit coupling.", "The remaining notes are on the crystal's structure and ground state.", "r²SCAN puts Cu's and Ag's filled d levels too high, so such a compound's gap is typically 0.6 to 1.1 eV too narrow, and can close.", "With spin–orbit coupling a gap in r²SCAN is usually too narrow, so it needn't be nearer the real one than the gap without."], "values": {"mean_charges_e": {"Ag": 0.22, "Ba": 1.59, "Te": -0.84, "S": -1.07, "F": -0.86}, "mean_basin_volumes_Å3": {"Ag": 20.4, "Ba": 24.9, "Te": 37.1, "S": 27.4, "F": 15.0}}, "structure": {"cell": {"a": 4.389, "c": 9.609}, "sites": [["Ag", "2c", 0.5, 0, 0], ["Ba", "1a", 0, 0, 0.3124], ["Ba", "1b", 0.5, 0.5, 0.6223], ["Te", "1a", 0, 0, 0.8064], ["S", "1b", 0.5, 0.5, 0.1673], ["F", "2c", 0.5, 0, 0.4706]], "relaxed_in": "r²SCAN", "starting_structure": "a calculated one from the Open Quantum Materials Database"}, "ground_state": {"method": "r²SCAN", "program": "our DFT code", "energy_above_hull_meV_per_atom": 12, "magnetic_order": "none"}, "run_times": {"this_property": ["Our DFT code, r²SCAN single point with Bader charges (8 atoms, 196 k-points): 10 s on 4 vCPUs (AMD EPYC)."]}}